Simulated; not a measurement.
{"molecule": "AlF(OH)2", "what": "The cross section and rate for the ionisation of fluorodihydroxoaluminium by electrons, with its polarisability, in the gas", "formula": "H2AlFO2", "ligands": {"OH": "hydroxo"}, "about": "Each species is calculated as one molecule in vacuum, in its lowest form found. Molecules are chosen to fill series, and some have never been made.", "series": ["The ions of MF(OH)2, in the gas", "The ions of Al(OH)2X, in the gas", "The ions of AlFX2, in the gas", "The ions of AlF₃₋ₙ(OH)ₙ, in the gas", "The ions of AlF(OH)ₙ, in the gas"], "method": {"structure": "The lowest form found of the neutral, a singlet, from starts that the learned potential OrbMol-v2 proposed. It was relaxed in ωB97X-D3(BJ), in PySCF.", "cross_section": "The binary-encounter-Bethe (BEB) model of Kim and Rudd (Phys. Rev. A 50, 3954), a formula with no fitted constant, on the binding and kinetic energies of Hartree–Fock orbitals from PySCF 2.15.1. Those are in def2-TZVP. The level with the largest share (99%) of the orbital that ωB97X-D3(BJ)'s ion lacks is moved to ωB97M-V's vertical ionisation energy, as is any that lies above that, and the others keep Hartree–Fock's energies, which are often too deep. The rates depend strongly on those levels, so they're rougher than the peak. It's the total over all the ions that a collision gives, but leaves out excitation followed by autoionisation. Orbitals of like energies are listed together. Atoms beyond Ne have that basis uncontracted, and SBKJC core potentials, after Huo and Kim (Chem. Phys. Lett. 319, 576). Ionisation from those cores is left out.", "on_G₀W₀'s_levels": "The same sum, on ωB97X-D3(BJ)'s orbitals in that basis, with their binding energies from PySCF's G₀W₀ (density-fitted, by analytic continuation), and with no level moved. Each estimates a band of the photoelectron spectrum, without spin–orbit coupling, though beyond about 20 eV a real band often breaks up into satellites. Levels that DFT puts deeper than 40 eV only keep DFT's energies, and are marked so. A level's make-up is Löwdin's, in the free atoms' orbitals.", "dipole_and_polarisability": "ωB97M-V without its VV10 term, in PySCF, with all electrons in x2c-TZVPPall and diffuse functions. The polarisability is the electronic part alone, from the dipole in small static fields."}, "checks_against_measurements": ["On 13 measured peak cross sections of main-group molecules (etchants, CO2 and halides of Si, Ga, Ge and Sn), BEB on Hartree–Fock's levels is off by a mean of 1.54 Å² (20.6%), and it misses the limits that were set beforehand (20% in values, 50% in their differences, and 85% of those with the right sign). Its mean signed error is -9.8%, and its largest is 3.71 Å². Its differences between related molecules are 38% off, and 10 of the 11 that are clearly not zero have the right sign. On those 13, BEB on G₀W₀'s levels is off by 22.7%, and misses the limits too. On 7 more (alcohols, oxides of nitrogen and C2H2), which are too few to judge, the two are off by 12.5% and 20.6%, or 16.1% and 19.5% with a rough value for SiMe4.", "The rates, and the cross sections away from the peak, aren't checked.", "On 240 measured photoelectron bands up to 20 eV, of 50 small closed-shell molecules with no metal (matched in order), G₀W₀ is off by a mean of 0.24 eV (1.6%) and at most 1.0 eV, which passes the limit of 3% that was set beforehand. On 58 measured first bands of closed shells, many with heavy atoms, G₀W₀ is off by a mean of 0.15 eV (1.3%) and at most 0.5 eV, which passes the limit of 3% that was set beforehand. Radicals' aren't checked.", "On 16 measured polarisabilities (of hydrides, halides, three metallocenes and OsO4), ωB97M-V is off by a mean of 0.31 Å³ (3.6%), which passes the limit of 6% that was set beforehand, as do its trends. It had no case like this one, so this counts as unchecked."], "vertical_ionisation_energy_eV": {"ωB97M-V": 12.24, "PBE0-D3(BJ)": 11.85, "r²SCAN-D4": 11.58, "B2GP-PLYP-D3(BJ)": 12.29, "CCSD(T)": 12.54}, "Hartree–Fock_orbitals_[binding_eV,kinetic_eV,electrons]": [[13.7, 58.0, 2, "moved to the ionisation energy"], [14.2, 54.8, 2], [14.6, 59.5, 4], [17.0, 79.3, 4], [18.1, 73.3, 2], [18.7, 52.5, 2], [19.5, 52.0, 2], [35.9, 72.2, 4], [41.9, 103.9, 2], [559.2, 794.4, 4], [714.4, 1013.4, 2]], "BEB_cross_section_Å²": {"15 eV": 0.219, "20 eV": 1.26, "30 eV": 3.4, "50 eV": 5.52, "70 eV": 6.32, "100 eV": 6.58, "200 eV": 5.75, "500 eV": 3.65, "1000 eV": 2.28}, "its_peak": {"eV": 98, "Å²": 6.58}, "BEB_rate_coefficient_for_Maxwellian_electrons_m³_per_s": {"kT = 2 eV": {"value": 3.6e-17, "with_the_methods'_highest_and_lowest_ionisation_energies": [3.3e-17, 4.6e-17]}, "kT = 3 eV": {"value": 4.8e-16, "with_the_methods'_highest_and_lowest_ionisation_energies": [4.5e-16, 5.5e-16]}, "kT = 5 eV": {"value": 4.6e-15, "with_the_methods'_highest_and_lowest_ionisation_energies": [4.5e-15, 4.9e-15]}, "kT = 10 eV": {"value": 3.2e-14, "with_the_methods'_highest_and_lowest_ionisation_energies": [3.2e-14, 3.3e-14]}}, "on_G₀W₀'s_levels": {"G₀W₀_levels_[binding_eV,kinetic_eV,electrons,make-up]": [[12.5, 59.2, 2, "99% O 2p"], [13.1, 57.6, 4, "90% O 2p"], [13.2, 63.7, 2, "84% O 2p"], [15.3, 78.6, 4, "90% F 2p"], [16.4, 77.6, 2, "83% F 2p"], [17.6, 52.9, 2, "73% O 2p"], [18.3, 49.2, 2, "68% O 2p"], [31.2, 72.8, 4, "74% O 2s"], [36.3, 104.5, 2, "89% F 2s"], [522.7, 793.9, 4, "100% O 1s", "DFT's"], [672.8, 1012.9, 2, "100% F 1s", "DFT's"]], "BEB_cross_section_Å²": {"15 eV": 0.389, "20 eV": 1.77, "30 eV": 4.1, "50 eV": 6.41, "70 eV": 7.22, "100 eV": 7.43, "200 eV": 6.42, "500 eV": 4.04, "1000 eV": 2.52}, "its_peak": {"eV": 94, "Å²": 7.44}, "BEB_rate_coefficient_for_Maxwellian_electrons_m³_per_s": {"kT = 2 eV": 5.4e-17, "kT = 3 eV": 6.8e-16, "kT = 5 eV": 6.1e-15, "kT = 10 eV": 4e-14}, "agreement": "Its first level, at 12.52 eV, is 2% above ωB97M-V's vertical ionisation energy. Its peak is 13% above that on Hartree–Fock's levels, and its rate at kT = 3 eV is 42% above theirs."}, "in_ωB97M-V": {"dipole_moment_D": 1.86, "mean_polarisability_Å³": 4.52}, "atoms_in_ωB97X-D3(BJ)_Å": "Al 0.000 0.000 0.000; F 0.274 -1.574 0.405; O 0.679 0.663 -1.395; H 1.226 0.174 -2.009; O -0.977 0.922 1.016; H -1.170 1.845 0.853", "run_times": ["ωB97X-D3(BJ) relaxations of a neutral species, with its vibrations, and its single points in four functionals and with spin–orbit coupling, and its ions at that structure, its Hartree–Fock orbitals and its dipole in small fields, in PySCF (6 atoms): 133 s on 4 vCPUs (Intel Xeon).", "ωB97X-D3(BJ) single points of a neutral and its cation, with the neutral's Hartree–Fock orbitals and G0W0 levels, in PySCF (6 atoms): 16 s on 4 vCPUs (Intel Xeon)."]}